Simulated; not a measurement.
{"formula": "Ca2LaSn", "space_group": "P4/mmm", "property": "Mössbauer parameters", "of": {"nucleus": "119Sn"}, "method": {"name": "r²SCAN", "program": "dft", "known_error": "These runs use the DFT code's usual PAW data, as the ground state did."}, "notes": ["The parameters are for atoms at rest. Velocities are for the γ ray of 23.87 keV. The splitting has the sign of eQVzz, for the excited level's tabulated quadrupole moment Q of −132 mb (Stone, IAEA, INDC(NDS)-0833, 2021).", "The hyperfine field rests on the calculated magnetic order, leaves out its orbital and dipolar parts, and isn't given as a value. At Sb in Pd₂MnSb it was 15% too large (Phys. Rev. C 13, OSTI 7362589).", "The isomer shift is against CaSnO₃ or SnO₂, from the density at the nucleus by a straight line that is fitted to the measured shifts of 27 sites. How well it ranks similar crystals hasn't been tested.", "Spin–orbit coupling is left out, which can move the gradients at and beside Sn. In our tests it moved some heavy elements' by next to nothing, and Bi's in Bi₂Se₃ by over half.", "The gradients are those of the magnetic state, whose order, uneven filling of the orbitals or slight distortion can give a site a gradient or an asymmetry that the structure's symmetry forbids."], "caution": "The crystal's structure or ground state is in some doubt; see the notes after the results.", "values": {"sites": {"Sn": {"isomer_shift_mm_per_s": 1.76, "quadrupole_splitting_mm_per_s": -0.73, "Vzz_1e21_V_per_m2": 8.79, "asymmetry": 0, "Vzz_axis": "along c", "contact_hyperfine_field_T": null}}}, "structure": {"cell": {"a": 4.982, "c": 5.23}, "sites": [["Ca", "2e", 0, 0.5, 0.5], ["La", "1a", 0, 0, 0], ["Sn", "1c", 0.5, 0.5, 0]], "relaxed_in": "r²SCAN", "starting_structure": "a calculated one from the Alexandria database"}, "ground_state": {"method": "r²SCAN", "program": "dft", "energy_above_hull_meV_per_atom": 94, "magnetic_order": "antiferromagnetic"}, "notes_on_the_results": {"notes": ["At Sn the calculation gives a contact hyperfine field of zero.", "By Löwdin's projections in the DFT code, Sn's valence shell holds 1.43 s and 3.39 p electrons, of which the p orbital along the axis of Vzz holds 1.13 electrons, and the two across it 1.13 each on average. These counts move charge from anions to cations, so they compare only between sites with like neighbours, and to about 0.03 electron. In our tests an imbalance of under 0.2 electron followed the gradient poorly. In a few test crystals an s electron was worth about +3.6 mm/s of shift, and a p electron −0.4.", "The remaining notes are on the crystal's structure and ground state.", "Only some starts reach its moments, and DFT often gives such a metal moments that the real one lacks, so this one's may not be real."]}, "run_times": {"this_property": ["r²SCAN single point with electric field gradients (8 atoms, 1,600 k-points, spin-polarised): 3.7 min on 4 vCPUs (Intel Xeon).", "r²SCAN single point with electric field gradients on a coarser k-mesh as a check (8 atoms, 9×9×9 k-mesh, spin-polarised): 77 s on 4 vCPUs (Intel Xeon).", "r²SCAN single point, 2 runs (8 atoms, 800 k-points, spin-polarised): 24 to 31 s each on 16 vCPUs (AMD EPYC).", "Together these used 35 vCPU-minutes."]}}